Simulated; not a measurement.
{"formula": "Sc3GeSe2", "space_group": "Immm", "property": "phonon spectrum", "method": {"name": "harmonic phonons by finite displacements in r²SCAN", "program": "The DFT code for the forces and phonopy 4.13 for the interpolation, with our own scripts for the force constants and sums", "known_error": "In our tests on crystals that r²SCAN makes metals without moments, the entropy at 298 K was typically 2% from the measured one and at worst 13% too low (13 crystals), the highest optical frequency at Γ, without any longitudinal shift, typically 4% and at worst 14% (14), and the zone's boundary wasn't tested."}, "notes": ["The force constants are from frozen waves at 12 distinct wavevectors, on a superlattice that is at least 10 Å across.", "The electrons are smeared by 0.15 eV, which weakens any anomaly that comes from the Fermi surface.", "The sums over the modes are given whether or not the crystal survives to each temperature, and leave out anharmonicity, thermal expansion and the electrons' part.", "The k-points can move a metal's low modes far: in our tests a denser mesh raised one by half in one metal, and made a large imaginary one real in another.", "An instability that the Fermi surface causes between the calculated wavevectors could be missed, as could a weak one to a uniform strain.", "The Debye temperature is that of a Debye spectrum with the same mean frequency, and can lie far from the usual one, which rests on the sound waves.", "The dispersion's lines are in the reciprocal axes of the conventional cell, and run from Γ up to the wave that doubles the primitive cell. A point with * is interpolated, which is least sure for the lowest branches, and can make a real mode imaginary.", "Wavevectors q are in the reciprocal axes of the conventional cell."], "structure": {"cell": {"a": 3.876, "b": 5.466, "c": 11.701}, "sites": [["Sc", "2a", 0, 0, 0], ["Sc", "4i", 0, 0, 0.3427], ["Ge", "2d", 0.5, 0, 0.5], ["Se", "4j", 0.5, 0, 0.169]], "relaxed_in": "r²SCAN", "starting_structure": "a calculated one from the Open Quantum Materials Database"}, "values": {"has_imaginary_modes": false, "highest_frequency_cm-1": 256, "optical_frequencies_at_gamma_cm-1": [112, 117, 144, 145, 160, 165, 189, 193, 218, 230, 230, 231, 248, 253, 256], "frequencies_at_zone_boundary_cm-1": {"q = (0, 0, 1)": [74, 80, 96, 104, 105, 117, 121, 129, 146, 200, 201, 215, 226, 230, 233, 244, 246, 246], "q = (0, 1/2, 1/2)": [91, 96, 97, 105, 152, 157, 170, 175, 180, 183, 186, 191, 195, 208, 230, 249, 252, 255], "q = (1/2, 0, 1/2)": [99, 101, 102, 106, 119, 134, 142, 159, 160, 197, 203, 209, 224, 231, 231, 239, 242, 253], "q = (1/2, 1/2, 0)": [126, 126, 127, 129, 154, 158, 172, 179, 180, 187, 193, 194, 204, 212, 228, 248, 253, 255]}, "dispersion_cm-1": {"(ζ, 0, 0)": {"ζ = 0": [0, 0, 0, 112, 117, 144, 145, 160, 165, 189, 193, 218, 230, 230, 231, 248, 253, 256], "ζ = 1/4*": [61, 83, 109, 113, 115, 119, 121, 160, 161, 200, 202, 211, 223, 230, 230, 242, 248, 248], "ζ = 1/2": [99, 103, 105, 113, 114, 132, 136, 152, 176, 183, 209, 211, 223, 231, 232, 240, 243, 251], "ζ = 3/4*": [81, 85, 86, 89, 118, 131, 143, 161, 169, 183, 189, 204, 223, 230, 233, 244, 248, 251], "ζ = 1": [74, 80, 96, 104, 105, 117, 121, 129, 146, 200, 201, 215, 226, 230, 233, 244, 246, 246]}, "(0, ζ, 0)": {"ζ = 0": [0, 0, 0, 112, 117, 144, 145, 160, 165, 189, 193, 218, 230, 230, 231, 248, 253, 256], "ζ = 1/4*": [42, 43, 94, 138, 138, 142, 144, 156, 157, 191, 195, 212, 217, 229, 234, 237, 252, 256], "ζ = 1/2": [77, 77, 123, 133, 133, 144, 168, 177, 180, 190, 192, 196, 196, 199, 236, 239, 250, 253], "ζ = 3/4*": [95, 97, 104, 106, 110, 122, 141, 150, 155, 199, 201, 206, 214, 221, 235, 241, 248, 248], "ζ = 1": [74, 80, 96, 104, 105, 117, 121, 129, 146, 200, 201, 215, 226, 230, 233, 244, 246, 246]}, "(0, 0, ζ)": {"ζ = 0": [0, 0, 0, 112, 117, 144, 145, 160, 165, 189, 193, 218, 230, 230, 231, 248, 253, 256], "ζ = 1/4*": [22, 28, 39, 109, 118, 131, 145, 154, 174, 178, 203, 217, 229, 230, 232, 247, 252, 255], "ζ = 1/2": [42, 55, 75, 101, 117, 120, 126, 149, 175, 179, 209, 214, 228, 230, 232, 246, 250, 252], "ζ = 3/4*": [61, 80, 91, 104, 108, 114, 121, 131, 163, 189, 208, 213, 228, 230, 233, 245, 247, 247], "ζ = 1": [74, 80, 96, 104, 105, 117, 121, 129, 146, 200, 201, 215, 226, 230, 233, 244, 246, 246]}}, "density_of_states": {"bin_width_cm-1": 20, "percent_of_modes": [0, 0, 1, 2, 5, 11, 11, 11, 8, 10, 12, 13, 14]}, "mean_frequency_cm-1": 176, "mean_frequency_by_element_cm-1": {"Sc": 190, "Ge": 180, "Se": 152}, "debye_temperature_of_the_mean_frequency_K": 337, "widest_gap_cm-1": 0, "zero_point_energy_meV_per_atom": 32.7, "vibrational_free_energy_meV_per_atom": {"50 K": 32, "100 K": 30, "200 K": 13, "298 K": -15, "600 K": -142, "1000 K": -370}, "vibrational_entropy_J_per_K_mol_atoms": {"50 K": 2.1, "100 K": 9.2, "200 K": 22.3, "298 K": 31.3, "600 K": 48.1, "1000 K": 60.8}, "isochoric_heat_capacity_J_per_K_mol_atoms": {"50 K": 5.6, "100 K": 15.1, "200 K": 21.7, "298 K": 23.4, "600 K": 24.5, "1000 K": 24.8}, "isochoric_specific_heat_at_298_K_J_per_g_K": 0.384, "mean_on_site_force_constant_N_per_m": {"Sc": 103, "Ge": 155, "Se": 116}, "rms_displacement_along_one_axis_at_298_K_Å": {"Sc": 0.085, "Ge": 0.075, "Se": 0.077}, "rms_displacement_along_one_axis_at_0_K_Å": {"Sc": 0.047, "Ge": 0.039, "Se": 0.04}, "rms_displacement_by_axis_at_298_K_Å": {"Sc": {"a": 0.086, "b": 0.083, "c": 0.085}, "Ge": {"a": 0.075, "b": 0.074, "c": 0.075}, "Se": {"a": 0.079, "b": 0.075, "c": 0.078}}}, "ground_state": {"method": "r²SCAN", "program": "dft", "energy_above_hull_meV_per_atom": 0, "magnetic_order": "none"}, "notes_on_the_results": {"notes": ["The zone's boundary is listed only where a wave doubles the cell. The softest mode there has 38% of its kinetic energy on Sc, 36% on Ge and 26% on Se, and moves the atoms mostly along b.", "The spectrum has no gap wider than 6 cm⁻¹."]}, "run_times": {"this_property": ["r²SCAN single point (6 atoms, 1,024 k-points): 35 s on 4 vCPUs (Intel Xeon).", "r²SCAN single point, 64 runs: from 35 s (6 atoms, 1,024 k-points) to 4.9 min (24 atoms, 256 k-points) on 16 vCPUs (Intel Xeon), summing to 2.6 h.", "phonopy, phonon spectrum and thermal properties from given force constants (6 atoms): 1 s on 4 vCPUs (AMD EPYC).", "phonopy, phonon density of states from given force constants (6 atoms): 2 s on 4 vCPUs (AMD EPYC).", "phonopy, phonon dispersion from given force constants (6 atoms): 1 s on 4 vCPUs (AMD EPYC).", "Together these used 42 vCPU-hours."]}}